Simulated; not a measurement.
{"formula": "BaGa12O19", "space_group": "P6_3mc", "property": "Bader charges", "method": {"name": "r²SCAN, with Bader's analysis of the density", "program": "our DFT code", "known_error": "In our tests on over 100 crystals, our DFT code's and VASP's mean charges of an element differed by 0.01 e in the median, and by about 0.3 e at most, in perchlorates, where our DFT code's match a calculation with all the electrons."}, "notes": ["Sites are numbered by element in the order of the structure's list, and are given only where an element's atoms differ by 0.05 e or more.", "A Bader charge is not an oxidation state: in a salt it's usually smaller, and in an alloy it also counts how the atoms share the space.", "Our own script averages the atoms' charges, and gives any maximum of the density on a bond between two like atoms of a non-metal or metalloid to those atoms.", "The remaining notes are on the crystal's structure and ground state.", "The gap in r²SCAN is typically 20 to 30% too narrow, by our tests."], "values": {"mean_charges_e": {"Ba": 1.61, "Ga": 1.99, "O": -1.34}, "charges_of_unlike_sites_e": {"Ga1": 1.91, "Ga2": 2.02, "Ga3": 1.95, "Ga4": 2.03, "Ga5": 2.03, "Ga6": 1.94, "Ga7": 1.99, "Ga8": 1.99}, "mean_basin_volumes_Å3": {"Ba": 21.2, "Ga": 7.4, "O": 11.9}}, "structure": {"cell": {"a": 5.808, "c": 23.004}, "sites": [["Ba", "2b", "1/3", "2/3", -0.0004], ["Ga", "2a", 0, 0, 0.0109], ["Ga", "2a", 0, 0, 0.2511], ["Ga", "2b", "1/3", "2/3", 0.2782], ["Ga", "2b", "1/3", "2/3", 0.4402], ["Ga", "2b", "1/3", "2/3", 0.5616], ["Ga", "2b", "1/3", "2/3", 0.7237], ["Ga", "6c", 0.1675, 0.8325, 0.8594], ["Ga", "6c", 0.169, 0.831, 0.143], ["O", "2a", 0, 0, 0.1011], ["O", "2a", 0, 0, 0.3977], ["O", "2b", "1/3", "2/3", 0.196], ["O", "2b", "1/3", "2/3", 0.8056], ["O", "6c", 0.1549, 0.8451, 0.6984], ["O", "6c", 0.1557, 0.8443, 0.3021], ["O", "6c", 0.182, 0.818, 0.502], ["O", "6c", 0.4972, 0.5028, 0.1029], ["O", "6c", 0.4977, 0.5023, 0.8991]], "relaxed_in": "r²SCAN", "starting_structure": "a calculated one from the Materials Project"}, "ground_state": {"method": "r²SCAN", "program": "our DFT code", "energy_above_hull_meV_per_atom": 0, "magnetic_order": "none"}, "run_times": {"this_property": ["Our DFT code, r²SCAN single point with Bader charges (64 atoms, 98 k-points): 60 s on 16 vCPUs (AMD EPYC)."]}}